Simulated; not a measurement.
{"formula": "Na3As", "space_group": "P6_3/mmc", "property": "point defect", "of": {"defect": "O on As's site"}, "method": {"name": "DD-RSH-CAM supercell at one k-point, with the atoms held where r²SCAN left them after a search in PBEsol, and corrected for its size", "program": "VASP 6.6.1, with our DFT code for the band gap and the permittivities, and pydefect 0.10.1 for the correction", "known_error": "Seventeen donors' levels were 0.19 eV from measured ones on average, but the six deeper than 0.1 eV were 0.4 off and the worst 1.7."}, "notes": ["Charges from +1 to −1 were calculated, in a supercell of 48 atoms whose images lie 10.1 Å apart. There, at one mean-value k-point, away from Γ, VASP relaxed twelve defect structures with PBEsol, and then, with r²SCAN, the best at each charge that the defect held. A relaxation stops, often at its first step in the second functional, once it is predicted to gain under 4 meV more in the first or 8 meV in the second, and that gain is counted. One that runs out of steps may have up to 50 meV left. The size correction (after Kumagai and Oba) uses a static permittivity of 12.2 to 13.4 by axis.", "Only the nearest neighbours are listed, so longer bonds may be left out.", "A shallow level's depth isn't the hybrid's own, since the model takes its mass and permittivity from the study in r²SCAN."], "caution": "Some of these results are doubtful; see the notes after them.", "values": {"host_band_gap_eV": 1.07, "stable_charges": [1, 0], "transition_levels": [{"charges": "+1/0", "above_valence_band_eV": 1.07, "below_conduction_band_eV": 0.0, "kind": "shallow donor"}]}, "structure": {"cell": {"a": 5.04, "c": 8.976}, "sites": [["Na", "2b", 0, 0, 0.25], ["Na", "4f", "1/3", "2/3", 0.5808], ["As", "2c", "1/3", "2/3", 0.25]], "relaxed_in": "r²SCAN", "starting_structure": "a calculated one from the Materials Project"}, "ground_state": {"method": "r²SCAN", "program": "our DFT code", "energy_above_hull_meV_per_atom": 0, "magnetic_order": "none"}, "notes_on_the_results": {"notes": ["VASP then ran DD-RSH-CAM on two of the defect's structures and on the perfect cell, with the atoms held. Those are the states that were stable in r²SCAN or might become so, and the hybrid hasn't tested any other charge. The valence-band top is the perfect cell's highest level, moved by r²SCAN's step from its k-point to the true top, and the gap of 1.1 eV is DD-RSH-CAM's by our DFT code. DD-RSH-CAM's share of exact exchange falls from 100% at short range to 14% at long range, which is the inverse of the crystal's electronic permittivity, and is half way between at 0.5 Å.", "As the Fermi level rises through the gap, the defect's charge goes from +1 to 0. (+1/0) is shallow: no deeper state of its electron was found, and a hydrogen-like model with a calculated band mass of 0.12 free-electron masses binds it by under 0.01 eV. No negative state was found to be stable in the gap.", "Counting from the valence-band top, the study from r²SCAN's energies, in HSE06's gap of 0.7 eV, has (+1/0) shallow, under 0.01 eV from the conduction-band bottom by a hydrogen-like model.", "At a charge of +1, it has 6 Na at 2.29 to 2.45 Å, where As had 11 Na at 2.91 to 3.28 Å (of which 5 Na are now 3.99 to 4.36 Å away), and lies 1.0 Å off the site, and 3 Na atoms have moved 0.6 to 0.8 Å off their sites.", "At a charge of −1 at least one starting structure didn't settle, or rearranged the whole cell, and is left out.", "The remaining notes are on the crystal's structure and ground state.", "At its size, the gap in r²SCAN is typically 20 to 40% too narrow, by our tests, and can be under half the real one."]}, "run_times": {"this_property": ["Our DFT code, r²SCAN DFPT permittivity and Born charges with their ground state (8 atoms, 320 k-points, further k-points of its own for the field's response): 27 s on 16 vCPUs (AMD EPYC).", "Our DFT code, RPA@r²SCAN dielectric matrix at one q-point with its ground state (8 atoms, 4 k-points, 824 empty bands, 150 eV screening cutoff): 15 s on 16 vCPUs (Intel Xeon).", "Our DFT code, DD-RSH-CAM single point (8 atoms, 81 k-points): 28 s on 16 vCPUs (Intel Xeon).", "Our DFT code, DD-RSH-CAM's screened stand-in single point with band energies (8 atoms, 81 k-points, bands at 1 k-point): 38 s on 16 vCPUs (Intel Xeon).", "Our DFT code, r²SCAN single point (8 atoms, 75 k-points): 5 s on 4 vCPUs (Intel Xeon).", "Our DFT code, HSE06 single point with band energies (8 atoms, 81 k-points, bands at 1 k-point): 29 s on 16 vCPUs (Intel Xeon).", "Our DFT code, r²SCAN single point with band energies (8 atoms, 144 k-points, bands at 4 k-points): 8 s on 4 vCPUs (Intel Xeon).", "Our DFT code, r²SCAN DFPT Γ-point phonons, permittivity and Born charges with their ground state (8 atoms, 320 k-points, further k-points of its own for the field's response): 54 s on 16 vCPUs (Intel Xeon).", "pydefect, finite-size charge corrections, 11 runs: 2 to 3 s each on 4 vCPUs (AMD EPYC), summing to 28 s.", "Its runs, timed or not, include those on the perfect crystal, and the semilocal search for the defect's structures."]}}